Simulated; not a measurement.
{"series": "Selective deposition: a molecule's loss from a layer of each inhibitor on amorphous TiO₂ with 4.1 OH per nm², by heat", "what_changes": "the inhibitor", "about": "These values are gathered from the members' own records, and the series may have further members that aren't given here. A pair of members is compared in the methods that have both. The methods disagree on it if two put it in opposite orders, each by more than any stated margin, and it's otherwise too close to tell if one is within that margin. Signs are counted likewise. A percentage is null where the mean size is within the margin. Agreement between methods doesn't show that they're right.", "quantities": [{"quantity": "the energy of the fastest reaction's top, from the reactants, in eV", "methods_and_checks": ["Each member is the first loss from one small, full layer, of a molecule from its better-held half (or of the nearest pairs, for a disulfide). A molecule's going back as it came is left out of the losses by heat. Which sorts were searched depends on what lies near those molecules, such as a proton of the face's, so a difference between members may be their packings' doing. A lower path, or another reaction altogether, may exist. Plane-wave PAW DFT on slabs in the DFT code. Learned potentials proposed the structures, r²SCAN+rVV10 converged them, and any other method is a single point on those. Energies have no zero-point terms. The fastest of the searched reactions is taken for each member, by transition-state theory at 250 °C and 10 Pa, so its sort can change along the series. No rate can exceed the gas's collisions with a site. A star marks what is bound to the surface, and an amorphous face is one small patch, whose sites may not be typical. A product can fall back until its by-product leaves, or until a further step uses it up, which is assumed to take a second. An H atom that splits off an arriving molecule on a metal is assumed not to return. This method's transition states missed our check against measurements: r²SCAN+rVV10 put 18 of 19, mostly of small molecules on silicon and metals, lower against the gas than experiments do, and was off by 0.38 eV on average (76% of their mean size, or 3.7 decades in a rate at 250 °C), and rev-vdW-DF2 by 0.30 eV (59%). A second check judged r²SCAN+rVV10's mean errors by pass marks that we fixed beforehand. Its measurements are mostly of small molecules, and its desorptions mostly of weakly bound ones, near 200 K. The 55 free-energy barriers to desorption from metals were 22% off, mostly too high, which passes, but is no better than guessing one value for all (rev-vdW-DF2 was 30% off, mostly too low, and misses). Without Au and Ag r²SCAN+rVV10's error is 32%, which would miss. The 31 on bare oxides and graphite were 18% off, which passes (rev-vdW-DF2 was 29% off, and misses). The 20 prefactors of desorption were 1.5 decades off, mostly too high, which only just passes, but is no better than guessing one value for all. The 16 free-energy barriers to a first reaction on metals were 26% off, mostly too low, which misses (rev-vdW-DF2 was 26% off, mostly too low, and misses). The 14 free-energy barriers to a layer's decomposition on metals were 51% off, mostly too high, which misses, and is no better than guessing one value for all (rev-vdW-DF2 was 50% off, and misses). The worst was four times too high, in a perfect layer that left its fragments no free site, and 3 more layers gave no value. The 10 chances that a precursor reacts at a collision were 4.2 decades off, too high in 8, which misses, and is no better than guessing one value for all (rev-vdW-DF2 was 4.0 decades off, too high in 8, and misses). About half of those references are our estimates from the dose that saturates a face, whereas the calculation is for its best site. The 12 chances that H₂ or CH₄ reacts at a collision with a metal were 1.6 decades off, too high in 12, which passes (rev-vdW-DF2 was 1.0 decades off, too high in 10, and passes). The 43 full layers' densities were 27% off, which misses. On metals the outcome was right for 42 of 43 molecules that react on heating, and 18 of 27 that leave whole, which misses. Another 5 of its slowest cases hadn't ended. No rate was checked for a precursor of Mo, Ru or Hf, on a native oxide, or for any precursor on a layer. These are calculated steps on ideal slabs, and no forecast of whether or where a film grows, even where the methods agree. A rule that we built on such steps called 22 of 50 published cases of selective deposition rightly (44%), where always saying “no selectivity” gets 25."], "members": [{"member": "BuPO₃H₂ [butylphosphonic acid]", "note": "BuPO₃H₂* → BuPO₃H₂. It's taken to be uphill all the way. No sound path was joined for this desorption, so a barrier above its products isn't ruled out. The layer is crowded, in that its weakest molecule gains 0.8 eV less than a lone one in r²SCAN+rVV10. Any one molecule's loss can relieve that, so a fast loss may only thin the layer."}, {"member": "BuSH [butanethiol]", "note": "C₄H₉S* + H* → BuSH. A stretch of its way has no located saddle, and a higher one may lie there. The step C₄H₉S* + H* → BuSH uses up a cell's 2 remaining acidic H, so by itself it can take at most 2 of its 4 molecules, and only thins the layer. The layer is crowded, in that its weakest molecule gains 0.3 eV less than a lone one in r²SCAN+rVV10. Any one molecule's loss can relieve that, so a fast loss may only thin the layer.", "r²SCAN+rVV10": 0.85, "rev-vdW-DF2": 0.78, "optB88-vdW": 0.9, "HSE06-D3(BJ)": 0.93, "ωB97M-V": 1.07}, {"member": "EtOH [ethanol]", "note": "C₂H₅O* → C₂H₄ + O* + H*. The layer is crowded, in that its weakest molecule gains 0.5 eV less than a lone one in r²SCAN+rVV10. Any one molecule's loss can relieve that, so a fast loss may only thin the layer.", "r²SCAN+rVV10": 1.59, "rev-vdW-DF2": 1.57, "optB88-vdW": 1.65, "HSE06-D3(BJ)": 1.6, "ωB97M-V": 1.75}, {"member": "Hacac [acetylacetone (enol)]", "note": "C₅H₇O₂* + H* → Hacac. A stretch of its way has no located saddle, and a higher one may lie there. The layer is crowded, in that its weakest molecule gains 1.0 eV less than a lone one in r²SCAN+rVV10. Any one molecule's loss can relieve that, so a fast loss may only thin the layer.", "rev-vdW-DF2": 0.4, "optB88-vdW": 0.34, "HSE06-D3(BJ)": 0.39, "ωB97M-V": 0.49}, {"member": "Si(nPr)(OMe)₃ [trimethoxy(propyl)silane]", "note": "C₅H₁₃O₂Si* + H* → C₃H₈ + C₂H₆O₂Si*. A stretch of its way has no located saddle, and a higher one may lie there. Another reaction is quicker, but mostly turns back (C₅H₁₃O₃Si* + H* → C₅H₁₄O₃Si). The layer is crowded, in that its weakest molecule gains 0.6 eV less than a lone one in r²SCAN+rVV10. Any one molecule's loss can relieve that, so a fast loss may only thin the layer.", "r²SCAN+rVV10": 1.93, "rev-vdW-DF2": 1.88, "optB88-vdW": 2.09, "HSE06-D3(BJ)": 2.08, "ωB97M-V": 2.23}, {"member": "SiMe₂(NMe₂)₂ [bis(dimethylamino)dimethylsilane]", "note": "C₄H₁₂NOSi* + H* → C₄H₁₃NOSi. A stretch of its way has no located saddle, and a higher one may lie there. In r²SCAN+rVV10 its products lie 0.69 eV above that top, which can matter more to its rate. The layer is crowded, in that its weakest molecule gains 0.3 eV less than a lone one in r²SCAN+rVV10. Any one molecule's loss can relieve that, so a fast loss may only thin the layer.", "r²SCAN+rVV10": 0.88, "rev-vdW-DF2": 0.84, "optB88-vdW": 0.87, "HSE06-D3(BJ)": 0.87}, {"member": "aniline", "note": "C₆H₆N* + H* → aniline. In r²SCAN+rVV10 its products lie 0.59 eV above that top, which can matter more to its rate. The step C₆H₆N* + H* → aniline uses up a cell's 2 remaining acidic H, so by itself it can take at most 2 of its 4 molecules, and only thins the layer. The layer is crowded, in that its weakest molecule gains 0.3 eV less than a lone one in r²SCAN+rVV10. Any one molecule's loss can relieve that, so a fast loss may only thin the layer.", "r²SCAN+rVV10": 0.55, "rev-vdW-DF2": 0.5, "optB88-vdW": 0.49, "HSE06-D3(BJ)": 0.6}, {"member": "hexyne [3-hexyne]", "note": "C₆H₁₁O* + H* → C₆H₁₂O. In r²SCAN+rVV10 its products lie 1.27 eV above that top, which can matter more to its rate. The step C₆H₁₁O* + H* → C₆H₁₂O uses up a cell's 2 remaining acidic H, so by itself it can take at most 2 of its 4 molecules, and only thins the layer. The layer is crowded, in that its weakest molecule gains 0.5 eV less than a lone one in r²SCAN+rVV10. Any one molecule's loss can relieve that, so a fast loss may only thin the layer. The C₆H₁₂O that leaves is the enol. The ketone wasn't searched, and may leave sooner.", "r²SCAN+rVV10": 0.81, "rev-vdW-DF2": 0.79, "optB88-vdW": 0.78, "HSE06-D3(BJ)": 0.95, "ωB97M-V": 0.87}]}, {"quantity": "the fastest reaction's effective free-energy barrier G at 250 °C, in eV, such that its rate for a site is (kT/h) exp(−G/kT)", "methods_and_checks": ["Each member is the first loss from one small, full layer, of a molecule from its better-held half (or of the nearest pairs, for a disulfide). A molecule's going back as it came is left out of the losses by heat. Which sorts were searched depends on what lies near those molecules, such as a proton of the face's, so a difference between members may be their packings' doing. A lower path, or another reaction altogether, may exist. Plane-wave PAW DFT on slabs in the DFT code. Learned potentials proposed the structures, r²SCAN+rVV10 converged them, and any other method is a single point on those. Energies have no zero-point terms. The fastest of the searched reactions is taken for each member, by transition-state theory at 250 °C and 10 Pa, so its sort can change along the series. No rate can exceed the gas's collisions with a site. A star marks what is bound to the surface, and an amorphous face is one small patch, whose sites may not be typical. A product can fall back until its by-product leaves, or until a further step uses it up, which is assumed to take a second. An H atom that splits off an arriving molecule on a metal is assumed not to return. This method's transition states missed our check against measurements: r²SCAN+rVV10 put 18 of 19, mostly of small molecules on silicon and metals, lower against the gas than experiments do, and was off by 0.38 eV on average (76% of their mean size, or 3.7 decades in a rate at 250 °C), and rev-vdW-DF2 by 0.30 eV (59%). A second check judged r²SCAN+rVV10's mean errors by pass marks that we fixed beforehand. Its measurements are mostly of small molecules, and its desorptions mostly of weakly bound ones, near 200 K. The 55 free-energy barriers to desorption from metals were 22% off, mostly too high, which passes, but is no better than guessing one value for all (rev-vdW-DF2 was 30% off, mostly too low, and misses). Without Au and Ag r²SCAN+rVV10's error is 32%, which would miss. The 31 on bare oxides and graphite were 18% off, which passes (rev-vdW-DF2 was 29% off, and misses). The 20 prefactors of desorption were 1.5 decades off, mostly too high, which only just passes, but is no better than guessing one value for all. The 16 free-energy barriers to a first reaction on metals were 26% off, mostly too low, which misses (rev-vdW-DF2 was 26% off, mostly too low, and misses). The 14 free-energy barriers to a layer's decomposition on metals were 51% off, mostly too high, which misses, and is no better than guessing one value for all (rev-vdW-DF2 was 50% off, and misses). The worst was four times too high, in a perfect layer that left its fragments no free site, and 3 more layers gave no value. The 10 chances that a precursor reacts at a collision were 4.2 decades off, too high in 8, which misses, and is no better than guessing one value for all (rev-vdW-DF2 was 4.0 decades off, too high in 8, and misses). About half of those references are our estimates from the dose that saturates a face, whereas the calculation is for its best site. The 12 chances that H₂ or CH₄ reacts at a collision with a metal were 1.6 decades off, too high in 12, which passes (rev-vdW-DF2 was 1.0 decades off, too high in 10, and passes). The 43 full layers' densities were 27% off, which misses. On metals the outcome was right for 42 of 43 molecules that react on heating, and 18 of 27 that leave whole, which misses. Another 5 of its slowest cases hadn't ended. No rate was checked for a precursor of Mo, Ru or Hf, on a native oxide, or for any precursor on a layer. These are calculated steps on ideal slabs, and no forecast of whether or where a film grows, even where the methods agree. A rule that we built on such steps called 22 of 50 published cases of selective deposition rightly (44%), where always saying “no selectivity” gets 25."], "members": [{"member": "BuPO₃H₂ [butylphosphonic acid]", "note": "BuPO₃H₂* → BuPO₃H₂. It's taken to be uphill all the way. No sound path was joined for this desorption, so a barrier above its products isn't ruled out. In r²SCAN+rVV10 that rate is 10^-5.2 s⁻¹. The layer is crowded, in that its weakest molecule gains 0.8 eV less than a lone one in r²SCAN+rVV10. Any one molecule's loss can relieve that, so a fast loss may only thin the layer.", "r²SCAN+rVV10": 1.89, "rev-vdW-DF2": 1.62, "optB88-vdW": 2.03, "HSE06-D3(BJ)": 1.97, "ωB97M-V": 1.95}, {"member": "BuSH [butanethiol]", "note": "C₄H₉S* + H* → BuSH. A stretch of its way has no located saddle, and a higher one may lie there. In r²SCAN+rVV10 that rate is 10^5.6 s⁻¹. The step C₄H₉S* + H* → BuSH uses up a cell's 2 remaining acidic H, so by itself it can take at most 2 of its 4 molecules, and only thins the layer. The layer is crowded, in that its weakest molecule gains 0.3 eV less than a lone one in r²SCAN+rVV10. Any one molecule's loss can relieve that, so a fast loss may only thin the layer.", "r²SCAN+rVV10": 0.77, "rev-vdW-DF2": 0.7, "optB88-vdW": 0.82, "HSE06-D3(BJ)": 0.86, "ωB97M-V": 0.99}, {"member": "EtOH [ethanol]", "note": "C₂H₅O* → C₂H₄ + O* + H*. In r²SCAN+rVV10 that rate is 10^-1.8 s⁻¹. The layer is crowded, in that its weakest molecule gains 0.5 eV less than a lone one in r²SCAN+rVV10. Any one molecule's loss can relieve that, so a fast loss may only thin the layer.", "r²SCAN+rVV10": 1.54, "rev-vdW-DF2": 1.52, "optB88-vdW": 1.6, "HSE06-D3(BJ)": 1.55, "ωB97M-V": 1.7}, {"member": "Hacac [acetylacetone (enol)]", "note": "C₅H₇O₂* + H* → Hacac. A stretch of its way has no located saddle, and a higher one may lie there. In r²SCAN+rVV10 that rate is 10^1.3 s⁻¹. The layer is crowded, in that its weakest molecule gains 1.0 eV less than a lone one in r²SCAN+rVV10. Any one molecule's loss can relieve that, so a fast loss may only thin the layer.", "r²SCAN+rVV10": 1.21, "rev-vdW-DF2": 0.85, "optB88-vdW": 1.13, "HSE06-D3(BJ)": 1.23, "ωB97M-V": 1.33}, {"member": "Si(nPr)(OMe)₃ [trimethoxy(propyl)silane]", "note": "C₅H₁₃O₂Si* + H* → C₃H₈ + C₂H₆O₂Si*. A stretch of its way has no located saddle, and a higher one may lie there. Another reaction is quicker, but mostly turns back (C₅H₁₃O₃Si* + H* → C₅H₁₄O₃Si). In r²SCAN+rVV10 that rate is 10^-4.0 s⁻¹. The layer is crowded, in that its weakest molecule gains 0.6 eV less than a lone one in r²SCAN+rVV10. Any one molecule's loss can relieve that, so a fast loss may only thin the layer.", "r²SCAN+rVV10": 1.77, "rev-vdW-DF2": 1.72, "optB88-vdW": 1.93, "HSE06-D3(BJ)": 1.91, "ωB97M-V": 2.07}, {"member": "SiMe₂(NMe₂)₂ [bis(dimethylamino)dimethylsilane]", "note": "C₄H₁₂NOSi* + H* → C₄H₁₃NOSi. A stretch of its way has no located saddle, and a higher one may lie there. In r²SCAN+rVV10 its products lie 0.69 eV above that top, which can matter more to its rate. In r²SCAN+rVV10 that rate is 10^4.5 s⁻¹. The layer is crowded, in that its weakest molecule gains 0.3 eV less than a lone one in r²SCAN+rVV10. Any one molecule's loss can relieve that, so a fast loss may only thin the layer.", "r²SCAN+rVV10": 0.89, "rev-vdW-DF2": 0.85, "optB88-vdW": 0.89, "HSE06-D3(BJ)": 0.89}, {"member": "aniline", "note": "C₆H₆N* + H* → aniline. In r²SCAN+rVV10 its products lie 0.59 eV above that top, which can matter more to its rate. In r²SCAN+rVV10 that rate is 10^5.7 s⁻¹. The step C₆H₆N* + H* → aniline uses up a cell's 2 remaining acidic H, so by itself it can take at most 2 of its 4 molecules, and only thins the layer. The layer is crowded, in that its weakest molecule gains 0.3 eV less than a lone one in r²SCAN+rVV10. Any one molecule's loss can relieve that, so a fast loss may only thin the layer.", "r²SCAN+rVV10": 0.76, "rev-vdW-DF2": 0.55, "optB88-vdW": 0.81, "HSE06-D3(BJ)": 0.96}, {"member": "hexyne [3-hexyne]", "note": "C₆H₁₁O* + H* → C₆H₁₂O. In r²SCAN+rVV10 its products lie 1.27 eV above that top, which can matter more to its rate. In r²SCAN+rVV10 that rate is 10^-0.1 s⁻¹. The step C₆H₁₁O* + H* → C₆H₁₂O uses up a cell's 2 remaining acidic H, so by itself it can take at most 2 of its 4 molecules, and only thins the layer. The layer is crowded, in that its weakest molecule gains 0.5 eV less than a lone one in r²SCAN+rVV10. Any one molecule's loss can relieve that, so a fast loss may only thin the layer. The C₆H₁₂O that leaves is the enol. The ketone wasn't searched, and may leave sooner.", "r²SCAN+rVV10": 1.36, "rev-vdW-DF2": 1.22, "optB88-vdW": 1.58, "HSE06-D3(BJ)": 1.52, "ωB97M-V": 1.5}], "agreement": {"margin": 0.05, "all methods": {"on_each_member's_sign": {"agree": 8, "disagree": 0}, "on_each_pair's_order": {"agree": 22, "disagree": 3, "too_close_to_tell": 3}}, "rev-vdW-DF2 against r²SCAN+rVV10": {"on_each_member's_sign": {"agree": 8, "disagree": 0}, "on_each_pair's_order": {"agree": 25, "disagree": 1, "too_close_to_tell": 2}, "mean_difference": -0.145, "mean_absolute_difference_as_percent_of_the_mean_size": 11.4, "mean_absolute_difference_in_changes_between_members_as_percent_of_their_mean_size": 27.2}, "optB88-vdW against r²SCAN+rVV10": {"on_each_member's_sign": {"agree": 8, "disagree": 0}, "on_each_pair's_order": {"agree": 26, "disagree": 0, "too_close_to_tell": 2}, "mean_difference": 0.075, "mean_absolute_difference_as_percent_of_the_mean_size": 7.5, "mean_absolute_difference_in_changes_between_members_as_percent_of_their_mean_size": 21.2}, "HSE06-D3(BJ) against r²SCAN+rVV10": {"on_each_member's_sign": {"agree": 8, "disagree": 0}, "on_each_pair's_order": {"agree": 24, "disagree": 1, "too_close_to_tell": 3}, "mean_difference": 0.0875, "mean_absolute_difference_as_percent_of_the_mean_size": 6.9, "mean_absolute_difference_in_changes_between_members_as_percent_of_their_mean_size": 16.8}, "ωB97M-V against r²SCAN+rVV10": {"on_each_member's_sign": {"agree": 6, "disagree": 0}, "on_each_pair's_order": {"agree": 14, "disagree": 1}, "mean_difference": 0.167, "mean_absolute_difference_as_percent_of_the_mean_size": 11.7, "mean_absolute_difference_in_changes_between_members_as_percent_of_their_mean_size": 20.4}}}]}